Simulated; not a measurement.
{"formula": "BiCuTe2", "space_group": "Pnma", "property": "refractive index and optical absorption", "method": {"name": "r²SCAN+rVV10 by independent particles, moved to HSE06's gap, without excitons, local fields, phonons or spin–orbit coupling", "program": "dft", "known_error": "In our test on PbTe, whose gap spin–orbit coupling nearly closes, this method falsely made it a solar cell of 28% efficiency."}, "notes": ["If p, d or f levels of Bi and Te form a band edge, spin–orbit coupling mixes them, which can brighten a weak or forbidden transition, though not one that parity forbids, and can shrink the spread between polarisations.", "The onsets share the error of HSE06's gap. In our tests on 56 compounds of Tl, Pb or Bi, HSE06 without spin–orbit coupling missed the measured gap by 0.5 eV on average, and was usually too wide.", "Coordinates of k are in the reciprocal axes of the conventional cell.", "The remaining notes are on the crystal's structure and ground state.", "The ground state's band edges weren't searched for again with spin–orbit coupling, so its gap with that may be too wide. The ground state's two gaps alone don't show whether spin–orbit coupling has inverted the bands.", "r²SCAN+rVV10 puts Cu's and Ag's filled d levels too high, so such a compound's gap is typically 0.6 to 1.1 eV too narrow, and can close.", "With spin–orbit coupling a gap in r²SCAN+rVV10 is usually too narrow, unless the bands are inverted, so it needn't be nearer the real one than the gap without."], "caution": "Some of these results are doubtful; see the notes after them.", "values": {"refractive_index_at_long_wavelengths": 4.23, "electronic_permittivity": 17.9, "refractive_index_at_589_nm": 5.14, "refractive_index_at_589_nm_by_polarisation": {"along a": 4.62, "along b": 5.54, "along c": 5.23}, "birefringence_at_long_wavelengths": 0.443, "birefringence_at_589_nm": 0.917, "abbe_number": null, "onset_of_direct_absorption_at_1_per_μm_eV": 1.21, "onset_above_band_gap_eV": 0.49, "onset_of_direct_absorption_at_10_per_μm_eV": 1.49, "direct_absorption_at_589_nm_per_μm": 47, "efficiency_of_an_ideal_solar_cell_0.5_μm_thick_by_direct_absorption_percent": 16.0}, "structure": {"cell": {"a": 6.949, "b": 4.354, "c": 15.689}, "sites": [["Bi", "4c", 0.224, 0.25, 0.0514], ["Cu", "4c", 0.2605, 0.25, 0.827], ["Te", "4c", 0.127, 0.25, 0.3981], ["Te", "4c", 0.3939, 0.25, 0.6741]], "relaxed_in": "r²SCAN+rVV10", "starting_structure": "a calculated one, made by putting other elements into a structure from the Materials Project or the Crystallography Open Database and relaxing it with the learned potential PET-OMat"}, "ground_state": {"method": "r²SCAN+rVV10", "program": "dft", "energy_above_hull_meV_per_atom": 50, "magnetic_order": "none"}, "notes_on_the_results": {"notes": ["Spin–orbit coupling takes much of HSE06's least direct gap, so this spectrum, which lacks it, may be far from the real one.", "Every transition is moved up by 0.38 eV, which makes the least direct gap 1.09 eV, as in HSE06. The band gap in HSE06 is 0.71 eV, and without phonons nothing is absorbed between the two.", "The transition across r²SCAN+rVV10's least direct gap, at a point near k = (0.25, 0, 0), is weak: its Kane energy 2|p|²/m is 0.04 eV, as a mean over polarisations (0.12 along a, 0.00 along b and 0.00 along c). That is summed over the 2 transitions within about 0.03 eV of the lowest. The first transition at that point whose mean Kane energy is 1 eV or more lies 0.34 eV higher.", "Some polarisation reaches 1 per μm at 1.20 eV, and at 1.32 eV all of them do, a spread of 0.13 eV. By axis, it is first reached at 1.32 eV along a, 1.21 eV along b and 1.20 eV along c.", "Up to 8 eV, the mean ε₂, smoothed by 0.1 eV, has a peak of 28 at 2.4 eV.", "Light of 589 nm lies above the direct gap, so the index there is the real part of a complex one, which we haven't tested and which can change fast with the wavelength. The mean index doesn't rise from 656 nm to 486, where it is 5.20 and 3.93, so it has no Abbe number.", "Sunlight (AM1.5G) offers 60.0 mA/cm² above the band gap of 0.71 eV, of which a film 500 nm thick on a mirror, with no reflection at its front, absorbs 40.8 by direct transitions. With only the radiative loss of a perfect absorber with that gap, a film's efficiency would be 16.0%. With so indirect a gap a real film also absorbs with a phonon's help, as silicon does, and could be far more efficient.", "Spin–orbit coupling, which is left out, narrows the least direct gap by 0.56 eV, and may move the onsets by as much. A solar cell's efficiency could be far from this one.", "Spin–orbit coupling may invert these bands, which would make this spectrum's edge false.", "The remaining notes are on the crystal's structure and ground state.", "Learned potentials relaxed some other structures of this formula and put them higher, and DFT didn't calculate them, so one may still be lower."]}, "run_times": {"this_property": ["HSE06 single point with band energies (16 atoms, 30 k-points, bands at 8 k-points): 25 s on 32 vCPUs (AMD EPYC).", "HSE06 single point (16 atoms, 30 k-points): 22 s on 32 vCPUs (AMD EPYC).", "r²SCAN+rVV10 single point with independent-particle optics (16 atoms, 80 k-points, 216 bands, k·p interpolation between the k-points): 45 s on 16 vCPUs (AMD EPYC).", "r²SCAN+rVV10 single point with independent-particle optics (16 atoms, 80 k-points, 1 k-point for the optics, 26 empty bands): 37 s on 16 vCPUs (AMD EPYC).", "Together these used 47 vCPU-minutes."]}}